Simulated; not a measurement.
{"formula": "RbTl3Ce2Se6", "space_group": "C2/m", "property": "electric field gradients and quadrupole couplings", "method": {"name": "r²SCAN+rVV10", "program": "dft", "known_error": "In our tests on 74 crystals, 83 quadrupole couplings of various elements lay typically 10% from the measured ones, and within 25% four times in five, though small ones can be far off."}, "notes": ["The gradients are for atoms at rest. Vzz is the tensor's principal value of largest size. A coupling is the size of eQVzz/h, for the isotope's tabulated quadrupole moment Q (Stone, IAEA, INDC(NDS)-0833, 2021). A site's number counts its element's sites in the structure's order.", "Spin–orbit coupling is left out, which can move the gradients at and beside Tl and Ce. In our tests it moved some heavy elements' by next to nothing, and Bi's in Bi₂Se₃ by over half.", "We haven't compared a gradient at Tl1 and Tl2 with measurement, so the known error doesn't cover it.", "The remaining notes are on the crystal's structure and ground state.", "r²SCAN leaves the 4f electron of trivalent Ce at the Fermi level, which can make an insulator a metal. A partly filled 4f shell has several states in r²SCAN, and a calculation can end in one that is up to 0.1 eV per atom above the lowest.", "The ground state's two gaps alone don't show whether spin–orbit coupling has inverted the bands.", "With spin–orbit coupling a gap in r²SCAN+rVV10 is usually too narrow, unless the bands are inverted, so it needn't be nearer the real one than the gap without."], "caution": "Some of these results are doubtful; see the notes after them.", "structure": {"cell": {"a": 19.616, "b": 4.319, "c": 9.09, "beta": 102.64}, "sites": [["Rb", "2a", 0, 0, 0], ["Tl", "2c", 0, 0, 0.5], ["Tl", "4i", 0.3433, 0, 0.1717], ["Ce", "4i", 0.3278, 0, 0.6676], ["Se", "4i", 0.1758, 0, 0.5568], ["Se", "4i", 0.1823, 0, 0.1272], ["Se", "4i", 0.4675, 0, 0.7203]], "relaxed_in": "r²SCAN+rVV10", "starting_structure": "a calculated one from the Alexandria database"}, "values": {"sites": {"Rb": {"Vzz_1e21_V_per_m2": 5.03, "asymmetry": 0.98, "isotope": "87Rb", "quadrupole_coupling_size_MHz": 16.2, "highest_NQR_line_MHz": 9.35}, "Tl1": {"Vzz_1e21_V_per_m2": 21.9, "asymmetry": 0.11}, "Tl2": {"Vzz_1e21_V_per_m2": -12.5, "asymmetry": 0.42}, "Ce": {"Vzz_1e21_V_per_m2": null}, "Se1": {"Vzz_1e21_V_per_m2": 3.99, "asymmetry": 0.62}, "Se2": {"Vzz_1e21_V_per_m2": -2.41, "asymmetry": 0.14}, "Se3": {"Vzz_1e21_V_per_m2": -5.66, "asymmetry": 0.62}}}, "ground_state": {"method": "r²SCAN+rVV10", "program": "dft", "energy_above_hull_meV_per_atom": 64, "magnetic_order": "none"}, "notes_on_the_results": {"notes": ["In 10²¹ V/m², Vzz comes out as −9.18 (asymmetry 0.78) at Ce. That isn't given as a value, since the f shell may be partly filled, and this calculation can't be relied on for which of its orbitals are filled.", "Where the asymmetry is near 1, Vzz's sign and axis say little.", "The remaining notes are on the crystal's structure and ground state.", "In r²SCAN+rVV10, a gap as narrow as this crystal's is often half the real one, or less.", "Its Ce comes out tetravalent, with no moment, which is doubtful in a compound without N, O, F or Cl: in our tests Ce was trivalent in all 30 such compounds that had a gap and a measured structure, though most of their formulas ask for that. So the real crystal, if it exists, may have moments on Ce, and then a narrower gap or none, whatever the method's usual error."]}, "run_times": {"this_property": ["r²SCAN+rVV10 single point with electric field gradients (12 atoms, 108 k-points): 41 s on 16 vCPUs (Intel Xeon)."]}}